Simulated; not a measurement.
{"formula": "Sr2Ga7Ge", "space_group": "P-4m2", "property": "electric field gradients and quadrupole couplings", "method": {"name": "r²SCAN", "program": "dft", "known_error": "In our tests on 74 crystals, 83 quadrupole couplings of various elements lay typically 10% from the measured ones, and within 25% four times in five, though small ones can be far off."}, "notes": ["The gradients are for atoms at rest. Vzz is the tensor's principal value of largest size. A coupling is the size of eQVzz/h, for the isotope's tabulated quadrupole moment Q (Stone, IAEA, INDC(NDS)-0833, 2021). A site's number counts its element's sites in the structure's order."], "caution": "Some of these results are doubtful; see the notes after them.", "structure": {"cell": {"a": 4.499, "c": 10.479}, "sites": [["Sr", "2g", 0, 0.5, 0.2509], ["Ga", "1a", 0, 0, 0], ["Ga", "1b", 0.5, 0.5, 0], ["Ga", "1c", 0.5, 0.5, 0.5], ["Ga", "2g", 0, 0.5, 0.6294], ["Ga", "2g", 0, 0.5, 0.8689], ["Ge", "1d", 0, 0, 0.5]], "relaxed_in": "r²SCAN", "starting_structure": "a calculated one from the Alexandria database"}, "values": {"sites": {"Sr": {"Vzz_1e21_V_per_m2": 1.3, "asymmetry": 0.47, "isotope": "87Sr", "quadrupole_coupling_size_MHz": 9.56, "highest_NQR_line_MHz": 1.56}, "Ga1": {"Vzz_1e21_V_per_m2": -5.84, "asymmetry": 0.0, "Vzz_axis": "along c", "isotope": "69Ga", "quadrupole_coupling_size_MHz": 24.1, "highest_NQR_line_MHz": 12.1}, "Ga2": {"Vzz_1e21_V_per_m2": -6.39, "asymmetry": 0.0, "Vzz_axis": "along c", "isotope": "69Ga", "quadrupole_coupling_size_MHz": 26.4, "highest_NQR_line_MHz": 13.2}, "Ga3": {"Vzz_1e21_V_per_m2": -6.11, "asymmetry": 0.0, "Vzz_axis": "along c", "isotope": "69Ga", "quadrupole_coupling_size_MHz": 25.3, "highest_NQR_line_MHz": 12.6}, "Ga4": {"Vzz_1e21_V_per_m2": 4.1, "asymmetry": 0.5, "Vzz_axis": "at right angles to c", "isotope": "69Ga", "quadrupole_coupling_size_MHz": 17.0, "highest_NQR_line_MHz": 8.82}, "Ga5": {"Vzz_1e21_V_per_m2": -1.7, "asymmetry": 0.0, "Vzz_axis": "along c (towards a neighbouring Ga)", "isotope": "69Ga", "quadrupole_coupling_size_MHz": 7.01, "highest_NQR_line_MHz": 3.51}, "Ge": {"Vzz_1e21_V_per_m2": -9.86, "asymmetry": 0.0, "isotope": "73Ge", "quadrupole_coupling_size_MHz": 46.8, "highest_NQR_line_MHz": 7.79}}}, "ground_state": {"method": "r²SCAN", "program": "dft", "energy_above_hull_meV_per_atom": 25, "magnetic_order": "none"}, "notes_on_the_results": {"notes": ["By Löwdin's projections, Ga1's p orbital along the axis of Vzz holds 0.77 electrons, and the two across it 0.61 each on average; Ga2's p orbital along the axis of Vzz holds 0.77 electrons, and the two across it 0.61 each on average; Ga3's p orbital along the axis of Vzz holds 0.78 electrons, and the two across it 0.61 each on average. These counts move charge from anions to cations, so they compare only between sites with like neighbours, and to about 0.03 electron. In our tests an imbalance of under 0.2 electron followed the gradient poorly.", "At Sr and Ge, a coarser mesh of k-points may change the gradient by up to a quarter, or by 0.04 × 10²¹ V/m² where it is small."]}, "run_times": {"this_property": ["r²SCAN single point with electric field gradients (10 atoms, 1,960 k-points): 32 s on 16 vCPUs (AMD EPYC).", "r²SCAN single point with electric field gradients (10 atoms, 864 k-points): 51 s on 4 vCPUs (AMD EPYC).", "r²SCAN single point (10 atoms, 432 k-points): 41 s on 4 vCPUs (AMD EPYC).", "Together these used 15 vCPU-minutes."]}}